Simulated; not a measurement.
{"formula": "CrSbSe3", "space_group": "Pnma", "property": "phonon spectrum", "method": {"name": "harmonic phonons by finite displacements in r²SCAN+rVV10", "program": "The DFT code for the forces and phonopy 4.13 for the interpolation, with our own scripts for the force constants and sums", "known_error": "In our tests of r²SCAN on magnetic insulators, mostly with a U, the highest optical frequency at Γ, without any longitudinal shift, was typically 1% from the measured one and at worst 35% (17 crystals), and the entropy, which lacks the spins' part, up to 22% too low (4)."}, "notes": ["The force constants are from frozen waves at 8 distinct wavevectors, on a superlattice that is at least 7 Å across.", "The LO–TO splitting is from Born charges and ε∞ found by perturbation theory with PBEsol+U, on the crystal as relaxed in PBEsol+U, with a U of 2.8 eV on Cr, so the longitudinal modes and the highest frequency are less sure than the rest.", "The sums over the modes are given whether or not the crystal survives to each temperature, and leave out anharmonicity, thermal expansion and the spins' part.", "An instability between the calculated wavevectors could be missed, as could a weak one to a uniform strain.", "The Debye temperature is that of a Debye spectrum with the same mean frequency, and can lie far from the usual one, which rests on the sound waves.", "The dispersion's lines are in the reciprocal axes of the conventional cell, and run from Γ up to the wave that doubles the primitive cell. A point with * is interpolated, which is least sure for the lowest branches, and can make a real mode imaginary. At ζ = 0 the longitudinal modes have their shift for that direction. On a superlattice under 10 Å across, a low mode with * can be off by half or more, as one was in our test of HfVGe.", "Wavevectors q are in the reciprocal axes of the conventional cell.", "The values leave out spin–orbit coupling.", "The remaining notes are on the crystal's structure and ground state.", "Without a U, the gap in r²SCAN+rVV10 of a compound with moments on an open d shell can be several times too narrow.", "r²SCAN+rVV10 can choose the wrong magnetic order, or give one to a crystal that really has none."], "caution": "Some of these results are doubtful; see the notes after them.", "structure": {"cell": {"a": 9.248, "b": 3.802, "c": 13.365}, "sites": [["Cr", "4c", 0.1568, 0.25, 0.0442], ["Sb", "4c", 0.0295, 0.25, 0.6583], ["Se", "4c", 0.1729, 0.25, 0.4837], ["Se", "4c", 0.286, 0.25, 0.2128], ["Se", "4c", 0.4991, 0.25, 0.6076]], "relaxed_in": "r²SCAN+rVV10", "starting_structure": "a calculated one from the Materials Project"}, "values": {"has_imaginary_modes": false, "highest_frequency_cm-1": 282, "optical_frequencies_at_gamma_cm-1": [35, 37, 43, 47, 50, 55, 59, 64, 67, 72, 73, 77, 77, 89, 96, 98, 100, 108, 116, 131, 133, 133, 142, 145, 146, 147, 154, 159, 163, 163, 163, 172, 173, 174, 174, 175, 177, 181, 187, 189, 190, 216, 220, 220, 222, 235, 236, 239, 241, 253, 255, 259, 261, 270, 277, 278, 281], "frequencies_at_zone_boundary_cm-1": {"q = (0, 0, 1/2)": [22, 22, 24, 24, 36, 36, 54, 54, 60, 60, 65, 65, 75, 75, 83, 83, 91, 91, 99, 99, 113, 113, 133, 133, 135, 135, 146, 146, 154, 154, 157, 157, 164, 164, 173, 173, 174, 174, 181, 181, 185, 185, 191, 191, 217, 217, 222, 222, 235, 235, 240, 240, 254, 254, 261, 261, 274, 274, 282, 282], "q = (1/2, 0, 1/2)": [31, 31, 35, 35, 43, 43, 46, 46, 61, 61, 65, 65, 71, 71, 74, 74, 91, 91, 91, 91, 107, 107, 136, 136, 141, 141, 143, 143, 153, 153, 154, 154, 171, 171, 172, 172, 173, 173, 181, 181, 183, 183, 185, 185, 217, 217, 227, 227, 233, 233, 242, 242, 252, 252, 266, 266, 273, 273, 281, 281], "q = (1/2, 0, 0)": [32, 32, 38, 38, 42, 42, 47, 47, 54, 54, 66, 66, 69, 69, 74, 74, 91, 91, 91, 91, 108, 108, 135, 135, 141, 141, 143, 143, 152, 152, 158, 158, 169, 169, 172, 172, 173, 173, 178, 178, 185, 185, 186, 186, 217, 217, 227, 227, 233, 233, 242, 242, 252, 252, 267, 267, 272, 272, 282, 282], "q = (0, 1/2, 1/2)": [47, 47, 49, 49, 73, 73, 77, 77, 84, 84, 88, 88, 95, 95, 106, 106, 126, 126, 131, 131, 136, 136, 138, 138, 147, 147, 148, 148, 152, 152, 153, 153, 169, 169, 170, 170, 174, 174, 174, 174, 192, 192, 195, 195, 197, 197, 198, 198, 227, 227, 229, 229, 248, 248, 251, 251, 271, 271, 271, 271], "q = (0, 1/2, 0)": [47, 47, 48, 48, 73, 73, 77, 77, 83, 83, 88, 88, 93, 93, 106, 106, 125, 125, 132, 132, 137, 137, 138, 138, 142, 142, 151, 151, 153, 153, 154, 154, 169, 169, 171, 171, 171, 171, 175, 175, 192, 192, 196, 196, 197, 197, 198, 198, 228, 228, 228, 228, 248, 248, 250, 250, 270, 270, 272, 272], "q = (1/2, 1/2, 0)": [47, 47, 47, 47, 77, 77, 77, 77, 87, 87, 87, 87, 98, 98, 98, 98, 125, 125, 125, 125, 138, 138, 138, 138, 150, 150, 150, 150, 153, 153, 153, 153, 169, 169, 169, 169, 174, 174, 174, 174, 193, 193, 193, 193, 199, 199, 199, 199, 228, 228, 228, 228, 249, 249, 249, 249, 272, 272, 272, 272], "q = (1/2, 1/2, 1/2)": [48, 48, 48, 48, 77, 77, 77, 77, 87, 87, 87, 87, 98, 98, 98, 98, 125, 125, 125, 125, 138, 138, 138, 138, 150, 150, 150, 150, 153, 153, 153, 153, 168, 168, 168, 168, 174, 174, 174, 174, 193, 193, 193, 193, 199, 199, 199, 199, 228, 228, 228, 228, 249, 249, 249, 249, 272, 272, 272, 272]}, "dispersion_cm-1": {"(ζ, 0, 0)": {"ζ = 0": [0, 0, 0, 35, 37, 43, 47, 50, 55, 59, 64, 67, 72, 73, 77, 79, 89, 96, 98, 100, 110, 116, 131, 133, 133, 142, 145, 146, 147, 154, 159, 163, 163, 165, 172, 173, 174, 174, 175, 178, 181, 187, 189, 190, 216, 220, 222, 227, 235, 236, 239, 241, 253, 255, 261, 264, 270, 277, 278, 281], "ζ = 1/4*": [18, 23, 28, 33, 39, 41, 50, 50, 53, 59, 63, 65, 73, 75, 76, 79, 83, 94, 94, 96, 111, 112, 132, 136, 137, 139, 144, 145, 148, 154, 158, 161, 166, 167, 172, 172, 173, 174, 177, 179, 181, 187, 187, 188, 216, 219, 224, 228, 234, 235, 240, 242, 252, 254, 264, 266, 270, 275, 280, 282], "ζ = 1/2": [32, 32, 38, 38, 42, 42, 47, 47, 54, 54, 66, 66, 69, 69, 74, 74, 91, 91, 91, 91, 108, 108, 135, 135, 141, 141, 143, 143, 152, 152, 158, 158, 169, 169, 172, 172, 173, 173, 178, 178, 185, 185, 186, 186, 217, 217, 227, 227, 233, 233, 242, 242, 252, 252, 267, 267, 272, 272, 282, 282]}, "(0, ζ, 0)": {"ζ = 0": [0, 0, 0, 35, 37, 43, 47, 50, 55, 59, 64, 67, 72, 73, 77, 84, 89, 96, 98, 100, 108, 116, 131, 133, 140, 142, 145, 146, 147, 154, 159, 163, 163, 163, 173, 174, 174, 175, 177, 181, 184, 187, 189, 190, 216, 220, 220, 222, 235, 236, 239, 253, 253, 255, 259, 261, 270, 277, 278, 281], "ζ = 1/4*": [24, 41, 45, 47, 49, 50, 62, 65, 70, 76, 86, 88, 89, 94, 94, 96, 105, 108, 113, 114, 129, 129, 132, 133, 138, 145, 147, 148, 150, 153, 157, 160, 166, 167, 170, 174, 174, 176, 176, 180, 187, 189, 191, 195, 205, 206, 206, 206, 242, 242, 243, 243, 245, 245, 249, 252, 267, 270, 273, 276], "ζ = 1/2": [47, 47, 48, 48, 73, 73, 77, 77, 83, 83, 88, 88, 93, 93, 106, 106, 125, 125, 132, 132, 137, 137, 138, 138, 142, 142, 151, 151, 153, 153, 154, 154, 169, 169, 171, 171, 171, 171, 175, 175, 192, 192, 196, 196, 197, 197, 198, 198, 228, 228, 228, 228, 248, 248, 250, 250, 270, 270, 272, 272]}, "(0, 0, ζ)": {"ζ = 0": [0, 0, 0, 35, 37, 47, 50, 55, 59, 64, 67, 72, 73, 73, 77, 77, 89, 96, 98, 100, 108, 119, 131, 133, 133, 142, 145, 146, 147, 154, 159, 163, 163, 163, 172, 173, 174, 174, 177, 181, 185, 187, 189, 190, 216, 220, 220, 222, 235, 236, 239, 241, 253, 255, 259, 261, 270, 277, 279, 281], "ζ = 1/4*": [12, 13, 20, 31, 33, 45, 52, 55, 61, 62, 65, 67, 74, 76, 77, 84, 88, 95, 98, 100, 110, 117, 132, 133, 133, 139, 145, 146, 150, 154, 158, 160, 163, 164, 173, 173, 173, 174, 178, 182, 183, 187, 190, 191, 216, 219, 221, 222, 235, 236, 239, 241, 253, 254, 260, 261, 271, 276, 280, 281], "ζ = 1/2": [22, 22, 24, 24, 36, 36, 54, 54, 60, 60, 65, 65, 75, 75, 83, 83, 91, 91, 99, 99, 113, 113, 133, 133, 135, 135, 146, 146, 154, 154, 157, 157, 164, 164, 173, 173, 174, 174, 181, 181, 185, 185, 191, 191, 217, 217, 222, 222, 235, 235, 240, 240, 254, 254, 261, 261, 274, 274, 282, 282]}}, "density_of_states": {"bin_width_cm-1": 20, "percent_of_modes": [0, 4, 7, 8, 9, 5, 8, 13, 12, 10, 4, 5, 9, 7, 1]}, "mean_frequency_cm-1": 154, "mean_frequency_by_element_cm-1": {"Cr": 222, "Sb": 104, "Se": 148}, "debye_temperature_of_the_mean_frequency_K": 295, "widest_gap_cm-1": 0, "zero_point_energy_meV_per_atom": 28.6, "vibrational_free_energy_meV_per_atom": {"50 K": 28, "100 K": 23, "200 K": 2, "298 K": -31, "600 K": -174, "1000 K": -423}, "vibrational_entropy_J_per_K_mol_atoms": {"50 K": 4.8, "100 K": 13.4, "200 K": 27.2, "298 K": 36.3, "600 K": 53.3, "1000 K": 65.9}, "isochoric_heat_capacity_J_per_K_mol_atoms": {"50 K": 8.3, "100 K": 16.6, "200 K": 22.2, "298 K": 23.6, "600 K": 24.6, "1000 K": 24.8}, "isochoric_specific_heat_at_298_K_J_per_g_K": 0.288, "mean_on_site_force_constant_N_per_m": {"Cr": 164, "Sb": 106, "Se": 115}, "rms_displacement_along_one_axis_at_298_K_Å": {"Cr": 0.089, "Sb": 0.127, "Se": 0.099}, "rms_displacement_along_one_axis_at_0_K_Å": {"Cr": 0.043, "Sb": 0.044, "Se": 0.042}, "rms_displacement_by_axis_at_298_K_Å": {"Cr": {"a": 0.094, "b": 0.08, "c": 0.093}, "Sb": {"a": 0.122, "b": 0.101, "c": 0.153}, "Se": {"a": 0.109, "b": 0.089, "c": 0.099}}}, "ground_state": {"method": "r²SCAN+rVV10", "program": "dft", "energy_above_hull_meV_per_atom": 0, "magnetic_order": "ferromagnetic"}, "notes_on_the_results": {"notes": ["The optical frequencies at Γ are without the shift of the longitudinal modes, which takes none above the highest.", "The zone's boundary is listed only where a wave doubles the cell. The softest mode there has 56% of its kinetic energy on Se, 32% on Sb and 12% on Cr, and moves the atoms mostly along b.", "The spectrum has no gap wider than 6 cm⁻¹.", "The displacements are rough, since they rest on long waves that slide layers, chains or molecules past one another.", "The forces are those of its calculated ferromagnetic order at 0 K."]}, "run_times": {"this_property": ["r²SCAN+rVV10 single point, 83 runs (spin-polarised): from 67 s (20 atoms, 128 k-points) to 14 min (40 atoms, 64 k-points) on 16 vCPUs, summing to 7.1 h.", "PBEsol+U single point (20 atoms, 20 k-points, spin-polarised): 23 s on 4 vCPUs (AMD EPYC).", "PBEsol+U single point (20 atoms, 96 k-points, spin-polarised): 21 s on 16 vCPUs (AMD EPYC).", "PBEsol+U relaxation, 2 runs (20 atoms, spin-polarised): 21 s (84 k-points, 2 steps) and 43 s (48 k-points, 9 steps) on 16 vCPUs (AMD EPYC).", "PBEsol+U single point with band energies, 2 runs (20 atoms, 84 k-points, spin-polarised): 24 s (bands at 22 k-points) and 49 s (bands at 75 k-points) on 16 vCPUs (AMD EPYC).", "PBEsol+U DFPT permittivity and Born charges with their ground state (20 atoms, 84 k-points, spin-polarised): 46 min on 32 vCPUs (Intel Xeon).", "phonopy, phonon spectrum and thermal properties from given force constants (20 atoms): 3 s on 4 vCPUs (AMD EPYC).", "phonopy, phonon density of states from given force constants (20 atoms): 2 s on 4 vCPUs (AMD EPYC).", "phonopy, phonon dispersion from given force constants (20 atoms): 2 s on 4 vCPUs (AMD EPYC).", "Together these used 138 vCPU-hours."]}}